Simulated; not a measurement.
{"formula": "NiAu2GaO6", "space_group": "C2/c", "property": "magnetic ordering temperature, exchange couplings and magnons", "method": {"name": "r²SCAN+U (U = 2.4 eV on Ni) fit to collinear orders' energies, with a classical Monte Carlo", "program": "The DFT code and UppASD 6.0.2", "known_error": "On oxides and fluorides with a U it was mostly too low, and came within a quarter of the measured ordering temperature for 7 of 9 in our first test but only 1 of 11 in a second, where it gave 0.1 to 2 times the measured one, and it was far too high for a ferromagnetic iodide."}, "notes": ["The couplings are from the energies of collinear orders, with the relaxed crystal held. 16 runs were made, in cells of up to 40 atoms. The k-meshes have 40 to 80 points.", "The magnons are from linear spin-wave theory without anisotropy.", "The Curie–Weiss temperature is much rougher than an ordering temperature, and can have the wrong sign where couplings compete.", "A coupling's neighbours are the number of such pairs that an atom of its first site has, on average.", "With the same couplings, quantum spins S would have mean-field and Curie–Weiss temperatures (S + 1)/S times as large as these classical ones.", "With a U the couplings and magnons may still be too strong. Classical spins order too low, which can hide that in the temperature.", "The values leave out spin–orbit coupling.", "The remaining notes are on the crystal's structure and ground state.", "In our tests on oxides, the gap in r²SCAN with a U missed measured ones by 0.5 eV on average, and was about as often too wide as too narrow.", "r²SCAN+U can choose the wrong magnetic order, or give one to a crystal that really has none."], "caution": "Some of these results are doubtful; see the notes after them.", "values": {"neel_temperature_K": 26, "mean_field_temperature_K": 43, "curie_weiss_temperature_K": -16, "model_keeps_the_order": true, "magnon_bandwidth_meV": 29, "fastest_magnon_speed_km_per_s": 9.3, "slowest_magnon_speed_km_per_s": 4.7, "mean_spins_with_what_they_induce_μB": {"Ni": 1.0}, "chief_couplings": [{"pair": "Ni–Ni", "distance_Å": 3.26, "neighbours": 2, "spins": "opposed", "J_meV": -3.79}, {"pair": "Ni–Ni", "distance_Å": 6.08, "neighbours": 2, "spins": "parallel", "J_meV": 1.76}]}, "structure": {"cell": {"a": 11.226, "b": 7.268, "c": 5.643, "beta": 102}, "sites": [["Ni", "4e", 0, 0.112, 0.25], ["Au", "8f", 0.2418, 0.3628, 0.2415], ["Ga", "4e", 0, 0.7031, 0.25], ["O", "8f", 0.0715, 0.2965, 0.0991], ["O", "8f", 0.0857, 0.0778, 0.6281], ["O", "8f", 0.169, 0.3843, 0.7152]], "relaxed_in": "r²SCAN+U (U = 2.4 eV on Ni)", "starting_structure": "a calculated one from the Alexandria database"}, "ground_state": {"method": "r²SCAN+U", "program": "dft", "energy_above_hull_meV_per_atom": 113, "magnetic_order": "antiferromagnetic"}, "notes_on_the_results": {"notes": ["They are fitted to E = −Σ J e·e over pairs of unit vectors, so a positive J favours parallel spins. There are 7 couplings, out to 7.3 Å, which take in those of longer bonds. Of the couplings, 5 are too small to tell from none, and taken as none. The fit misses the energies by 0.15 meV per spin, where those energies span 11 meV per spin. So large a misfit could hide weak couplings that matter, so the results are rough.", "All of one atom's couplings add up to: Ni +11.1 meV. In such a sum each counts as positive where it favours this order. In the model, parallel spins lie 7.6 meV per spin above this order, with the structure held.", "In the model this order is stable against every small turn, so no spiral, canting or other order lies lower."]}, "run_times": {"this_property": ["r²SCAN+U single point, 16 runs (spin-polarised): from 16 s (20 atoms, 80 k-points) to 56 s (40 atoms, 60 k-points) on 16 vCPUs (AMD EPYC), summing to 9.9 min.", "UppASD, classical Heisenberg Monte Carlo temperature scan with the model's ground state and spin waves (4 spins and 8 couplings per cell, supercells of some thousands of spins): 18 s on 16 vCPUs (AMD EPYC).", "Together these used 2.7 vCPU-hours."]}}